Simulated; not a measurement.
{"formula": "Co6ZnAl5", "space_group": "Cmmm", "property": "plasma frequency and Fermi velocity", "method": {"name": "r²SCAN", "program": "The DFT code and BoltzTraP2 26.3.1", "known_error": "In our tests on 28 metals, its plasma frequencies missed the measured ones by 13% in the median and were mostly too high, most of all in the magnets Fe and FeSn, at 1.7 and 2.6 times the measured."}, "notes": ["BoltzTraP2 interpolated the bands from 662 irreducible k-points. The sums over the Fermi surface are at 300 K, without spin–orbit coupling. The plasma frequency is Drude's, unscreened. All electrons are taken to have one mean free path λ, which isn't calculated. Correlations that make electrons heavier are left out.", "These are the figures of the magnetic order that is given, and can change much with that order.", "The remaining notes are on the crystal's structure and ground state.", "r²SCAN puts the magnetic metals Cr, Fe and Co too low in energy beside many of their compounds, so one that has been made can seem unstable, most of all where that element is among its competing phases."], "caution": "The crystal's structure or ground state is in some doubt; see the notes after the results.", "structure": {"cell": {"a": 3.997, "b": 11.994, "c": 5.645}, "sites": [["Co", "4k", 0, 0, 0.2529], ["Co", "8n", 0, 0.3322, 0.2507], ["Zn", "2b", 0.5, 0, 0], ["Al", "2c", 0.5, 0, 0.5], ["Al", "4i", 0, 0.1657, 0], ["Al", "4j", 0, 0.1669, 0.5]], "relaxed_in": "r²SCAN", "starting_structure": "a calculated one from the Alexandria database"}, "values": {"plasma_frequency_eV": 3.7, "rms_fermi_velocity_1e5_m_per_s": 5.65, "resistivity_times_mean_free_path_1e-16_ohm_m2": 23.4, "lowest_plasma_frequency_eV": 3.64, "highest_plasma_frequency_eV": 3.78, "resistivity_times_mean_free_path_along_best_axis_1e-16_ohm_m2": 21.7, "resistivity_times_mean_free_path_along_worst_axis_1e-16_ohm_m2": 25.5}, "ground_state": {"method": "r²SCAN", "program": "dft", "energy_above_hull_meV_per_atom": 28, "magnetic_order": "antiferromagnetic", "kind_of_order_is_decided_in_this_method": false}, "notes_on_the_results": {"notes": ["The plasma frequency is 3.78 eV along a, 3.69 along c and 3.64 along b, with a root mean square of 3.70. On their own k-mesh, these sums have 0.19 states per eV and atom at the Fermi level.", "The resistivity times λ is 21.7 × 10⁻¹⁶ Ω m² along c, 23.4 along a and 25.5 along b, with a harmonic mean of 23.4.", "The remaining notes are on the crystal's structure and ground state.", "The magnetic order is undecided, since the lowest states are too close to rank with confidence. DFT often gives a metal weak moments that the real one lacks, so this one's may not be real."]}, "run_times": {"this_property": ["r²SCAN single point with band energies, 6 runs (12 atoms, 648 k-points, spin-polarised): from 31 s (bands at 102 k-points) to 61 s (bands at 320 k-points) on 16 vCPUs (AMD EPYC), summing to 4.4 min.", "BoltzTraP2, band interpolation and Boltzmann transport, 3 runs (12 atoms, 12 bands): from 10 s (102 irreducible k-points) to 10 s (662 irreducible k-points) on 4 vCPUs (AMD EPYC), summing to 30 s.", "Together these used 72 vCPU-minutes."]}}